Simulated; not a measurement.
{"formula": "Fe2O3", "space_group": "R-3c", "property": "magnetocrystalline anisotropy and orbital moments", "method": {"name": "r²SCAN with spin–orbit coupling, in the projected form, by second variation, without the spins' canting", "program": "dft", "known_error": "On insulators with first-row d³ or high-spin d⁵ ions in our tests, it missed the measured anisotropy by up to 0.35 meV per magnetic atom. On eight of those in the DFT code, second variation missed by up to 0.13 meV, which was half of that crystal's measured value, and gave the wrong sign for one with a tiny anisotropy. r²SCAN has no unique form for spins that can tilt. On 60 random magnets with small cells, in the DFT code but with older PAW data and coarser k-meshes, the spin–orbit part in its multicollinear form, which we trust less, differed from the projected form's by a median of 21%, and had the other sign for 6."}, "notes": ["In the calculated order, spins are opposed in all of the Fe–Fe pairs at 2.90 Å and in none at 2.98 Å. The real crystal's pattern can be another.", "Spin–orbit coupling is added to the collinear state by second variation. In r²SCAN the spin moments within atomic spheres are Fe ±3.74 μB. This calculation leaves out the U, so its moments and gap differ from the ground state's. Without spin–orbit coupling, and on a rough k-mesh, the gap is about 1.6 eV.", "The anisotropy is for 0 K, and includes the dipolar energy. We haven't tested the orbital moments against measurements.", "The remaining notes are on the crystal's structure and ground state.", "In our tests on oxides, the gap in r²SCAN with a U missed measured ones by 0.5 eV on average, and was about as often too wide as too narrow.", "r²SCAN+U can choose the wrong magnetic order, or give one to a crystal that really has none."], "caution": "Some of these results are doubtful; see the notes after them.", "values": {"anisotropy_constant_MJ_per_m3": -0.19, "anisotropy_energy_meV_per_magnetic_atom": -0.031, "easy_plane_at_right_angles_to": "c", "direction_is_clear_of_the_known_error": false, "orbital_moments_μB": {"spins along c": {"Fe": 0.017}, "spins along a": {"Fe": 0.017}}}, "measured": ["The measured direction of the moments is along c, below the Morin transition at about 260 K (quoted by Rajesh kumar et al., arXiv:1911.10730, 2019).", "A measured direction is that of the real order, which may not be the calculated one, and can change with temperature.", "Measured: magnetic anisotropy constant -0.007 MJ/m³ (α, canted antiferromagnet).", "Measured: magnetic anisotropy constant -0.007 MJ/m³ (α, 298 K)."], "structure": {"cell": {"a": 5.048, "c": 13.784}, "sites": [["Fe", "12c", 0, 0, 0.145], ["O", "18e", 0.3055, 0, 0.25]], "relaxed_in": "r²SCAN+U (U = 2.5 eV on Fe)", "starting_structure": "a measured one from the Crystallography Open Database"}, "ground_state": {"method": "r²SCAN+U", "program": "dft", "energy_above_hull_meV_per_atom": 0, "magnetic_order": "antiferromagnetic"}, "notes_on_the_results": {"notes": ["The spins come out lying in the plane at right angles to c. Along c they cost 0.0308 meV per magnetic atom more, so K = −0.194 MJ/m³, to within about 0.002 from the k-points and their smearing. K is less than semilocal functionals usually miss by in an insulator, so which direction is easier isn't settled.", "In meV per magnetic atom, the energy along a less that along c is made of +0.059 from spin–orbit coupling in second variation and −0.090 from the dipolar fields between the atoms (without a sample's shape). Half the change in each element's spin–orbit energy is Fe +0.049, O +0.009. That splits what two elements cause together equally between them, and would add up to the first part if second order were exact.", "Orbital moments are means over a site's atoms, projected on orthogonalised (Löwdin) atomic orbitals, in second variation, and positive where parallel to the atom's spin.", "The dipolar part is summed over the spin density of the run without spin–orbit coupling. It leaves out each atom's field on itself, taking an atom to be all the points that lie nearest to it. With touching spheres as the atoms, it would be −0.084 meV per magnetic atom, in place of −0.090.", "In its projected form, r²SCAN sees the spin density only along the direction that is being tested, so a tilt of the spins away from that direction has no exchange field. Symmetry lets the spins cant when they lie along some of these directions. The projected form leaves out the energy of that canting, which can exceed the whole anisotropy, and reverse its sign. Second variation in the multicollinear form, which includes canting but can also give an ion a false anisotropy, above all one of spin ½, would make the whole energy along a less that along c −0.0151 meV per magnetic atom, in place of −0.0308.", "The finest k-mesh has 864 points, with a smearing of 0.05 eV. The directions are compared by their free energies at that smearing. The PAW data and the cutoff, of 594 eV, are the defaults of the DFT code."]}, "run_times": {"this_property": ["r²SCAN single point (10 atoms, 108 k-points, spin-polarised): 8 s on 4 vCPUs (Intel Xeon).", "NumPy and SciPy, dipolar sum over the spin density: 6 s on 4 vCPUs (Intel Xeon).", "r²SCAN single point with force-theorem magnetic anisotropy, continued from the converged state, 2 runs (10 atoms, 108 k-points, 864-point k-mesh for the non-self-consistent bands, spin-polarised): 60 to 77 s each on 4 vCPUs (Intel Xeon).", "Together these used 10 vCPU-minutes."]}}